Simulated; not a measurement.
{"formula": "CaRu4B4", "space_group": "P4_2/n", "property": "orbital make-up of the electronic states", "method": {"name": "r²SCAN, with Löwdin's projections of the states", "program": "our DFT code", "known_error": "In our tests on 61 crystals, our DFT code and VASP agreed within 0.05 eV on a centre and 1 point on a share nine times in ten, but another choice of orbitals often changes a share by 10 to 60% of itself, and typically moves a centre by 0.1 eV, or by 0.3 for an early metal's d and 0.7 for a metal's p."}, "notes": ["Our DFT code projects the states on free atoms' orbitals, made orthogonal by Löwdin's method, and our own script averages over energy, so counts and shares are approximate.", "A shell's centre is the mean energy of the middle 80% of its filled states, over all its element's atoms, and its marks are the means around their 10% and 90% points. Its count includes its share of the bonds, so a formally empty shell has one too.", "Energies are from the Fermi level, and states are counted down to −12 eV, or −17 for B 2p. A shell may have gaps between its marks, so its centre is a mean and needn't be a level. Weight in a distant band can pull a mark far out, and the centre too.", "Densities of states are of both spins, and are converged to about 5%, except beside narrow peaks and in dips. Those at the Fermi level are averaged over about 0.1 eV, so beside a steep edge they take in its tail.", "The rest of the states lies in shells that aren't named, such as most elements' outer s, or in no orbital, as between the atoms. Most metals' empty p shells aren't projected on, so their neighbours' counts and shares take in part of that weight.", "The empty d shell of Ca is projected on for the shares, and not for the counts.", "The d shell of Ca is wide enough to take in part of the neighbours' states, so its weight at the Fermi level can be too high."], "structure": {"origin_choice": 2, "cell": {"a": 7.393, "c": 4.057}, "sites": [["Ca", "2a", 0.25, 0.25, 0.25], ["Ru", "8g", 0.1084, 0.6373, 0.1365], ["B", "8g", 0.0487, 0.9195, 0.1376]], "relaxed_in": "r²SCAN", "starting_structure": "a calculated one from the Alexandria database"}, "values": {"filled_shells": {"Ru 4d": {"electrons_per_atom": 7.2, "centre_eV": -3.11, "lower_mark_eV": -6.2, "upper_mark_eV": -0.7}, "B 2p": {"electrons_per_atom": 2.5, "centre_eV": -4.2, "lower_mark_eV": -7.4, "upper_mark_eV": -1.4}}, "states_at_the_fermi_level_per_eV_per_atom": 0.81, "mean_states_per_eV_per_atom_in_ranges_from_the_fermi_level": {"−1.5 to 0 eV": 0.63, "−0.3 to 0 eV": 0.65, "0 to 0.3 eV": 0.67, "0 to 1.5 eV": 0.35}, "shares_at_the_fermi_level_percent": {"Ru 4d": 78, "B 2p": 12, "Ca 3d": 4, "the rest": 6}, "states_at_the_fermi_level_per_eV_per_atom_of_its_element": {"Ca 3d": 0.29, "Ru 4d": 1.42, "B 2p": 0.21}}, "ground_state": {"method": "r²SCAN", "program": "our DFT code", "energy_above_hull_meV_per_atom": 18, "magnetic_order": "none"}, "notes_on_the_results": {"notes": ["Within 1.5 eV of the Fermi level the density of states, per eV and atom and averaged over about 0.1 eV, is highest (0.87) at +0.05 eV. It stays above half of that from −0.42 to +0.23 eV. Within 1.5 eV of the Fermi level it is lowest (0.11) at +0.50 eV."]}, "run_times": {"this_property": ["Our DFT code, r²SCAN single point with density of states, 2 runs (18 atoms, 225 k-points, 1,296-point k-mesh for the density of states): 31 to 32 s each on 16 vCPUs (AMD EPYC).", "Of these, the runs added for the analysis of the shells (methods run: r²SCAN) used 8.3 vCPU-minutes.", "Of these, the runs added for the analysis of the Fermi level (methods run: r²SCAN) used 8.5 vCPU-minutes.", "A calculation may also rest on runs that weren't added for it."]}}